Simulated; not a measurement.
{"series": "Guests between the atoms in InP (F-43m)", "what_changes": "the guest", "about": "These values are gathered from the members' own records, and the series may have further members that aren't given here. A pair of members is compared in the methods that have both. The methods disagree on it if two put it in opposite orders, each by more than any stated margin, and it's otherwise too close to tell if one is within that margin. Signs are counted likewise. A percentage is null where the mean size is within the margin. Agreement between methods doesn't show that they're right.", "quantities": [{"quantity": "the donor level, at which it stops being positive, in eV below the conduction-band bottom", "methods_and_checks": ["Each member is one guest atom in a supercell at one k-point, corrected for the cell's size, and usually by a larger cell in r²SCAN, which in narrow gaps has four. With VASP its structures were searched for in PBEsol and relaxed in r²SCAN, with rVV10 where that is named. The hybrids HSE06 and DD-RSH-CAM, in our DFT code, start mainly from those and from each other's, and r²SCAN's levels are set against HSE06's band edges, so the three aren't independent. Spin–orbit coupling is left out. Where an element has several sites, members may be on different ones. A value that isn't settled is left out, and the members' own records have further doubts. On 104 measured levels r²SCAN was 14% of the gap off on average, which passed our mark. It missed on 3d metals on a site and in Ge. On 105 measured levels HSE06 was 13% of the gap off on average, which passed our mark. It missed on 3d metals on a site, on interstitials and in Ge. On 98 measured levels DD-RSH-CAM was 16% of the gap off on average, which passed our mark. It missed on 3d metals on a site, on interstitials, in Ge, on single acceptors, on interstitial hydrogen and on 3d metals. The tests of the method as it's run here weren't blind: the calculation, and our rules for which values count, were refined after results on those cases had been seen, though nothing was fitted to them. In earlier blind tests against measurement, all three passed our mark on hydrogen and missed it on single donors, and r²SCAN passed it on 3d metals and missed it on single acceptors. A level in the gap is never negative, so the tally of signs says nothing here."], "members": [{"member": "H", "note": "It is (+1/−1) in each method.", "r²SCAN+rVV10": 0.2, "HSE06": 0.12, "DD-RSH-CAM": 0.13}, {"member": "Li", "note": "A hydrogen-like model gives it in each method.", "r²SCAN+rVV10": 0.01, "HSE06": 0.0, "DD-RSH-CAM": 0.0}, {"member": "B", "r²SCAN+rVV10": 0.11, "HSE06": 0.04, "DD-RSH-CAM": 0.02}, {"member": "C", "note": "It isn't settled in r²SCAN+rVV10. It has no larger supercell.", "HSE06": 0.59, "DD-RSH-CAM": 0.54}, {"member": "N", "r²SCAN+rVV10": 0.91, "HSE06": 0.94, "DD-RSH-CAM": 0.93}, {"member": "O", "note": "None is counted, though there may be one, in each method."}, {"member": "F", "note": "It is (+1/−1) in each method.", "r²SCAN+rVV10": 1.27, "HSE06": 1.11, "DD-RSH-CAM": 1.09}, {"member": "Na", "note": "A hydrogen-like model gives it in each method.", "r²SCAN+rVV10": 0.01, "HSE06": 0.0, "DD-RSH-CAM": 0.0}, {"member": "Al", "note": "A hydrogen-like model gives it in each method.", "r²SCAN+rVV10": 0.01, "HSE06": 0.0, "DD-RSH-CAM": 0.0}, {"member": "Si", "note": "It is (+2/0) in each method. At a charge of 0 it has taken one P's site in r²SCAN+rVV10, so the atom without a site is the host's.", "r²SCAN+rVV10": 0.19, "HSE06": 0.12, "DD-RSH-CAM": 0.08}, {"member": "Cl", "note": "It is (+1/−1) in each method.", "r²SCAN+rVV10": 0.4, "HSE06": 0.36, "DD-RSH-CAM": 0.37}, {"member": "Ar", "note": "None was found in each method."}, {"member": "K", "note": "A hydrogen-like model gives it in each method.", "r²SCAN+rVV10": 0.01, "HSE06": 0.0, "DD-RSH-CAM": 0.0}, {"member": "Ni", "note": "It isn't settled in DD-RSH-CAM.", "r²SCAN+rVV10": 0.75, "HSE06": 0.37}, {"member": "Cu", "note": "A hydrogen-like model gives it in each method.", "r²SCAN+rVV10": 0.01, "HSE06": 0.0, "DD-RSH-CAM": 0.0}, {"member": "Zn", "note": "None is counted, though there may be one, in r²SCAN+rVV10. It isn't settled in HSE06 and DD-RSH-CAM."}, {"member": "As", "note": "It was also given starting structures that our other runs suggested, which other members may have lacked. At a charge of +2, +1, 0 and −1 it has taken one P's site in r²SCAN+rVV10, so the atom without a site is the host's.", "r²SCAN+rVV10": 0.63, "HSE06": 0.61, "DD-RSH-CAM": 0.51}, {"member": "Ru", "r²SCAN+rVV10": 0.59, "HSE06": 0.53, "DD-RSH-CAM": 0.38}, {"member": "Pd", "r²SCAN+rVV10": 1.16, "HSE06": 1.27, "DD-RSH-CAM": 1.27}, {"member": "Ag", "note": "A hydrogen-like model gives it in each method.", "r²SCAN+rVV10": 0.01, "HSE06": 0.0, "DD-RSH-CAM": 0.0}, {"member": "W", "note": "It isn't settled in DD-RSH-CAM. It was also given starting structures that our other runs suggested, which other members may have lacked. At a charge of +3, +1 and 0 it has taken one In's site in r²SCAN+rVV10, so the atom without a site is the host's.", "r²SCAN+rVV10": 0.25, "HSE06": 0.12}, {"member": "Pt", "r²SCAN+rVV10": 0.95, "HSE06": 1.03, "DD-RSH-CAM": 1.03}, {"member": "Au", "note": "A hydrogen-like model gives it in each method.", "r²SCAN+rVV10": 0.01, "HSE06": 0.0, "DD-RSH-CAM": 0.0}], "agreement": {"margin": 0.05, "all methods": {"on_each_member's_sign": {"agree": 12, "disagree": 0, "too_close_to_tell": 8}, "on_each_pair's_order": {"agree": 149, "disagree": 3, "too_close_to_tell": 36}}, "r²SCAN+rVV10 against HSE06": {"on_each_member's_sign": {"agree": 11, "disagree": 0, "too_close_to_tell": 8}, "on_each_pair's_order": {"agree": 134, "disagree": 3, "too_close_to_tell": 34}, "mean_difference": 0.0453, "mean_absolute_difference_as_percent_of_the_mean_size": 19.6, "mean_absolute_difference_in_changes_between_members_as_percent_of_their_mean_size": 21.5}, "DD-RSH-CAM against HSE06": {"on_each_member's_sign": {"agree": 10, "disagree": 0, "too_close_to_tell": 8}, "on_each_pair's_order": {"agree": 122, "disagree": 0, "too_close_to_tell": 31}, "mean_difference": -0.0206, "mean_absolute_difference_as_percent_of_the_mean_size": 6.1, "mean_absolute_difference_in_changes_between_members_as_percent_of_their_mean_size": 7.8}}}, {"quantity": "the acceptor level, at which it turns negative, in eV above the valence-band top", "methods_and_checks": ["Each member is one guest atom in a supercell at one k-point, corrected for the cell's size, and usually by a larger cell in r²SCAN, which in narrow gaps has four. With VASP its structures were searched for in PBEsol and relaxed in r²SCAN, with rVV10 where that is named. The hybrids HSE06 and DD-RSH-CAM, in our DFT code, start mainly from those and from each other's, and r²SCAN's levels are set against HSE06's band edges, so the three aren't independent. Spin–orbit coupling is left out. Where an element has several sites, members may be on different ones. A value that isn't settled is left out, and the members' own records have further doubts. On 104 measured levels r²SCAN was 14% of the gap off on average, which passed our mark. It missed on 3d metals on a site and in Ge. On 105 measured levels HSE06 was 13% of the gap off on average, which passed our mark. It missed on 3d metals on a site, on interstitials and in Ge. On 98 measured levels DD-RSH-CAM was 16% of the gap off on average, which passed our mark. It missed on 3d metals on a site, on interstitials, in Ge, on single acceptors, on interstitial hydrogen and on 3d metals. The tests of the method as it's run here weren't blind: the calculation, and our rules for which values count, were refined after results on those cases had been seen, though nothing was fitted to them. In earlier blind tests against measurement, all three passed our mark on hydrogen and missed it on single donors, and r²SCAN passed it on 3d metals and missed it on single acceptors. A level in the gap is never negative, so the tally of signs says nothing here."], "members": [{"member": "H", "note": "It is (+1/−1) in each method.", "r²SCAN+rVV10": 1.22, "HSE06": 1.3, "DD-RSH-CAM": 1.32}, {"member": "Li", "note": "None was found in each method."}, {"member": "B", "note": "None was found in each method."}, {"member": "C", "note": "None was found in HSE06 and DD-RSH-CAM. It isn't settled in r²SCAN+rVV10. It has no larger supercell."}, {"member": "N", "note": "None was found in each method."}, {"member": "O", "note": "None is counted, though there may be one, in each method."}, {"member": "F", "note": "It is (+1/−1) in each method.", "r²SCAN+rVV10": 0.15, "HSE06": 0.31, "DD-RSH-CAM": 0.36}, {"member": "Na", "note": "None was found in each method."}, {"member": "Al", "note": "None was found in each method."}, {"member": "Si", "note": "None was found in r²SCAN+rVV10. None is counted, though there may be one, in HSE06 and DD-RSH-CAM. At a charge of 0 it has taken one P's site in r²SCAN+rVV10, so the atom without a site is the host's."}, {"member": "Cl", "note": "It is (+1/−1) in each method.", "r²SCAN+rVV10": 1.01, "HSE06": 1.06, "DD-RSH-CAM": 1.08}, {"member": "Ar", "note": "None was found in each method."}, {"member": "K", "note": "None was found in each method."}, {"member": "Ti", "note": "None is counted, though there may be one, in each method."}, {"member": "Cr", "note": "None is counted, though there may be one, in each method."}, {"member": "Mn", "note": "None is counted, though there may be one, in r²SCAN+rVV10. It isn't settled in HSE06 and DD-RSH-CAM."}, {"member": "Fe", "note": "None is counted, though there may be one, in each method."}, {"member": "Co", "note": "None is counted, though there may be one, in each method."}, {"member": "Ni", "note": "None was found in r²SCAN+rVV10 and HSE06. None is counted, though there may be one, in DD-RSH-CAM."}, {"member": "Cu", "note": "None was found in each method."}, {"member": "Zn", "note": "None is counted, though there may be one, in r²SCAN+rVV10 and HSE06. It isn't settled in DD-RSH-CAM."}, {"member": "As", "note": "It was also given starting structures that our other runs suggested, which other members may have lacked. At a charge of +2, +1, 0 and −1 it has taken one P's site in r²SCAN+rVV10, so the atom without a site is the host's.", "r²SCAN+rVV10": 1.3, "HSE06": 1.31, "DD-RSH-CAM": 1.34}, {"member": "Mo", "note": "None is counted, though there may be one, in each method."}, {"member": "Ru", "note": "None was found in each method."}, {"member": "Pd", "note": "None is counted, though there may be one, in each method."}, {"member": "Ag", "note": "None was found in each method."}, {"member": "Ta", "note": "None is counted, though there may be one, in HSE06 and DD-RSH-CAM. It isn't settled in r²SCAN+rVV10. It was also given starting structures that our other runs suggested, which other members may have lacked. At a charge of +1 it has taken one In's site in r²SCAN+rVV10, so the atom without a site is the host's."}, {"member": "W", "note": "None is counted, though there may be one, in each method. It was also given starting structures that our other runs suggested, which other members may have lacked. At a charge of +3, +1 and 0 it has taken one In's site in r²SCAN+rVV10, so the atom without a site is the host's."}, {"member": "Pt", "note": "None is counted, though there may be one, in each method."}, {"member": "Au", "note": "None was found in each method."}], "agreement": {"margin": 0.05, "all methods": {"on_each_member's_sign": {"agree": 4, "disagree": 0}, "on_each_pair's_order": {"agree": 5, "disagree": 0, "too_close_to_tell": 1}}, "HSE06 against r²SCAN+rVV10": {"on_each_member's_sign": {"agree": 4, "disagree": 0}, "on_each_pair's_order": {"agree": 5, "disagree": 0, "too_close_to_tell": 1}, "mean_difference": 0.075, "mean_absolute_difference_as_percent_of_the_mean_size": 8.2, "mean_absolute_difference_in_changes_between_members_as_percent_of_their_mean_size": 13.1}, "DD-RSH-CAM against r²SCAN+rVV10": {"on_each_member's_sign": {"agree": 4, "disagree": 0}, "on_each_pair's_order": {"agree": 5, "disagree": 0, "too_close_to_tell": 1}, "mean_difference": 0.105, "mean_absolute_difference_as_percent_of_the_mean_size": 11.4, "mean_absolute_difference_in_changes_between_members_as_percent_of_their_mean_size": 14.8}}}, {"quantity": "formation energy from the elements at 0 K, with the Fermi level in mid-gap, in eV", "methods_and_checks": ["The guest comes from its element at 0 K, and any atom that it replaces returns to its own, so no compound limits their chemical potentials. The Fermi level is in the middle of HSE06's gap, and each method has its own lowest charge there. The elements have r²SCAN's structures and magnetic orders in each method, but for weak moments and moves worth under 0.05 eV, and any change that r²SCAN found in a larger supercell is added in each. Unless it's noted otherwise, the r²SCAN and rev-vdW-DF2 values are VASP's, shifted by our DFT code's difference from it on single points in r²SCAN. The HSE06 value comes from the same code and supercells as its levels, with no dispersion forces. The rev-vdW-DF2 value comes from single points in VASP on r²SCAN's structures and spins, at each charge within 0.5 eV of the lowest in r²SCAN. HSE06's and rev-vdW-DF2's formation energies haven't been checked against measurements."], "members": [{"member": "H", "r²SCAN+rVV10": 0.9, "HSE06": 0.89, "rev-vdW-DF2": 0.98}, {"member": "Li", "r²SCAN+rVV10": -0.93, "HSE06": -0.88, "rev-vdW-DF2": -0.81}, {"member": "B", "r²SCAN+rVV10": 3.35, "HSE06": 3.44, "rev-vdW-DF2": 3.26}, {"member": "C", "note": "It has no larger supercell.", "HSE06": 4.77}, {"member": "N", "r²SCAN+rVV10": 2.46, "HSE06": 2.81, "rev-vdW-DF2": 2.56}, {"member": "O", "r²SCAN+rVV10": -1.28, "HSE06": -1.0, "rev-vdW-DF2": -1.24}, {"member": "F", "r²SCAN+rVV10": -2.6, "HSE06": -2.12, "rev-vdW-DF2": -2.42}, {"member": "Na", "r²SCAN+rVV10": -0.09, "HSE06": 0.13, "rev-vdW-DF2": 0.17}, {"member": "Al", "note": "The charge in mid-gap is +3 in r²SCAN+rVV10, +3 in HSE06, +2 in rev-vdW-DF2.", "r²SCAN+rVV10": 1.81, "HSE06": 1.79, "rev-vdW-DF2": 1.76}, {"member": "Si", "note": "At a charge of 0 it has taken one P's site in r²SCAN+rVV10, so the atom without a site is the host's.", "r²SCAN+rVV10": 2.88, "HSE06": 2.94, "rev-vdW-DF2": 2.63}, {"member": "Cl", "r²SCAN+rVV10": 0.99, "HSE06": 1.38, "rev-vdW-DF2": 0.98}, {"member": "Ar", "r²SCAN+rVV10": 3.72, "HSE06": 4.13, "rev-vdW-DF2": 3.65}, {"member": "K", "r²SCAN+rVV10": 1.38, "HSE06": 1.79, "rev-vdW-DF2": 1.43}, {"member": "Ti", "note": "HSE06's value rests on elemental Ti, and a hybrid is poorly suited to a metal with partly filled d bands.", "r²SCAN+rVV10": 0.94, "HSE06": 0.74, "rev-vdW-DF2": 1.25}, {"member": "Cr", "r²SCAN+rVV10": 1.12, "rev-vdW-DF2": 1.67}, {"member": "Mn", "r²SCAN+rVV10": 0.55, "rev-vdW-DF2": 1.24}, {"member": "Fe", "r²SCAN+rVV10": 1.85, "rev-vdW-DF2": 2.08}, {"member": "Co", "r²SCAN+rVV10": 1.61, "rev-vdW-DF2": 2.03}, {"member": "Ni", "note": "The charge in mid-gap is 0 in r²SCAN+rVV10, +1 in HSE06, 0 in rev-vdW-DF2. HSE06's value rests on elemental Ni, and a hybrid is poorly suited to a magnetic metal.", "r²SCAN+rVV10": 1.39, "HSE06": 0.85, "rev-vdW-DF2": 1.26}, {"member": "Cu", "r²SCAN+rVV10": 1.03, "HSE06": 0.82, "rev-vdW-DF2": 1.06}, {"member": "Zn", "r²SCAN+rVV10": 1.3, "HSE06": 1.25, "rev-vdW-DF2": 1.39}, {"member": "As", "note": "It was also given starting structures that our other runs suggested, which other members may have lacked. At a charge of +2, +1, 0 and −1 it has taken one P's site in r²SCAN+rVV10, so the atom without a site is the host's.", "r²SCAN+rVV10": 3.06, "HSE06": 3.21, "rev-vdW-DF2": 2.85}, {"member": "Mo", "r²SCAN+rVV10": 3.3, "rev-vdW-DF2": 3.76}, {"member": "Ru", "note": "HSE06's value rests on elemental Ru, and a hybrid is poorly suited to a metal with partly filled d bands.", "r²SCAN+rVV10": 3.03, "HSE06": 2.6, "rev-vdW-DF2": 3.31}, {"member": "Pd", "note": "HSE06's value rests on elemental Pd, and a hybrid is poorly suited to a metal with partly filled d bands.", "r²SCAN+rVV10": 0.81, "HSE06": 0.48, "rev-vdW-DF2": 0.84}, {"member": "Ag", "r²SCAN+rVV10": 1.28, "HSE06": 1.24, "rev-vdW-DF2": 1.33}, {"member": "Ta", "note": "HSE06's value rests on elemental Ta, and a hybrid is poorly suited to a metal with partly filled d bands. It was also given starting structures that our other runs suggested, which other members may have lacked. At a charge of +1 it has taken one In's site in r²SCAN+rVV10, so the atom without a site is the host's.", "HSE06": 3.67}, {"member": "W", "note": "HSE06's value rests on elemental W, and a hybrid is poorly suited to a metal with partly filled d bands. It was also given starting structures that our other runs suggested, which other members may have lacked. At a charge of +3, +1 and 0 it has taken one In's site in r²SCAN+rVV10, so the atom without a site is the host's.", "r²SCAN+rVV10": 4.73, "HSE06": 4.89, "rev-vdW-DF2": 4.41}, {"member": "Pt", "note": "HSE06's value rests on elemental Pt, and a hybrid is poorly suited to a metal with partly filled d bands.", "r²SCAN+rVV10": 1.46, "HSE06": 1.22, "rev-vdW-DF2": 1.54}, {"member": "Au", "r²SCAN+rVV10": 1.77, "HSE06": 1.77, "rev-vdW-DF2": 1.82}], "agreement": {"margin": 0.1, "all methods": {"on_each_member's_sign": {"agree": 27, "disagree": 0, "too_close_to_tell": 1}, "on_each_pair's_order": {"agree": 324, "disagree": 23, "too_close_to_tell": 31}}, "rev-vdW-DF2 against r²SCAN+rVV10": {"on_each_member's_sign": {"agree": 27, "disagree": 0, "too_close_to_tell": 1}, "on_each_pair's_order": {"agree": 336, "disagree": 12, "too_close_to_tell": 30}, "mean_difference": 0.106, "mean_absolute_difference_as_percent_of_the_mean_size": 10.1, "mean_absolute_difference_in_changes_between_members_as_percent_of_their_mean_size": 15.2}, "HSE06 against r²SCAN+rVV10": {"on_each_member's_sign": {"agree": 22, "disagree": 0, "too_close_to_tell": 1}, "on_each_pair's_order": {"agree": 224, "disagree": 7, "too_close_to_tell": 22}, "mean_difference": 0.0426, "mean_absolute_difference_as_percent_of_the_mean_size": 11.9, "mean_absolute_difference_in_changes_between_members_as_percent_of_their_mean_size": 17.4}}}, {"quantity": "its charge with the Fermi level in mid-gap", "methods_and_checks": ["Each member is one guest atom in a supercell at one k-point, corrected for the cell's size, and usually by a larger cell in r²SCAN, which in narrow gaps has four. With VASP its structures were searched for in PBEsol and relaxed in r²SCAN, with rVV10 where that is named. The hybrids HSE06 and DD-RSH-CAM, in our DFT code, start mainly from those and from each other's, and r²SCAN's levels are set against HSE06's band edges, so the three aren't independent. Spin–orbit coupling is left out. Where an element has several sites, members may be on different ones. A value that isn't settled is left out, and the members' own records have further doubts. On 104 measured levels r²SCAN was 14% of the gap off on average, which passed our mark. It missed on 3d metals on a site and in Ge. On 105 measured levels HSE06 was 13% of the gap off on average, which passed our mark. It missed on 3d metals on a site, on interstitials and in Ge. On 98 measured levels DD-RSH-CAM was 16% of the gap off on average, which passed our mark. It missed on 3d metals on a site, on interstitials, in Ge, on single acceptors, on interstitial hydrogen and on 3d metals. The tests of the method as it's run here weren't blind: the calculation, and our rules for which values count, were refined after results on those cases had been seen, though nothing was fitted to them. In earlier blind tests against measurement, all three passed our mark on hydrogen and missed it on single donors, and r²SCAN passed it on 3d metals and missed it on single acceptors. In the tallies, a charge of 0 or two equal charges count as too close to tell."], "members": [{"member": "H", "r²SCAN+rVV10": 1.0, "HSE06": 1.0, "DD-RSH-CAM": 1.0}, {"member": "Li", "r²SCAN+rVV10": 1.0, "HSE06": 1.0, "DD-RSH-CAM": 1.0}, {"member": "B", "r²SCAN+rVV10": 1.0, "HSE06": 1.0, "DD-RSH-CAM": 1.0}, {"member": "C", "note": "It has no larger supercell.", "HSE06": 1.0, "DD-RSH-CAM": 1.0}, {"member": "N", "r²SCAN+rVV10": 0.0, "HSE06": 0.0, "DD-RSH-CAM": 0.0}, {"member": "O", "r²SCAN+rVV10": 0.0, "HSE06": 0.0, "DD-RSH-CAM": 0.0}, {"member": "F", "r²SCAN+rVV10": -1.0, "HSE06": -1.0, "DD-RSH-CAM": -1.0}, {"member": "Na", "r²SCAN+rVV10": 1.0, "HSE06": 1.0, "DD-RSH-CAM": 1.0}, {"member": "Al", "r²SCAN+rVV10": 3.0, "HSE06": 3.0, "DD-RSH-CAM": 3.0}, {"member": "Si", "note": "At a charge of 0 it has taken one P's site in r²SCAN+rVV10, so the atom without a site is the host's.", "r²SCAN+rVV10": 2.0, "HSE06": 2.0, "DD-RSH-CAM": 2.0}, {"member": "Cl", "r²SCAN+rVV10": 1.0, "HSE06": 1.0, "DD-RSH-CAM": 1.0}, {"member": "Ar", "r²SCAN+rVV10": 0.0, "HSE06": 0.0, "DD-RSH-CAM": 0.0}, {"member": "K", "r²SCAN+rVV10": 1.0, "HSE06": 1.0, "DD-RSH-CAM": 1.0}, {"member": "Ti", "r²SCAN+rVV10": 2.0, "HSE06": 2.0, "DD-RSH-CAM": 2.0}, {"member": "Cr", "r²SCAN+rVV10": 1.0}, {"member": "Mn", "r²SCAN+rVV10": 2.0}, {"member": "Fe", "r²SCAN+rVV10": 1.0, "DD-RSH-CAM": 2.0}, {"member": "Co", "r²SCAN+rVV10": 1.0, "DD-RSH-CAM": 2.0}, {"member": "Ni", "r²SCAN+rVV10": 0.0, "HSE06": 1.0}, {"member": "Cu", "r²SCAN+rVV10": 1.0, "HSE06": 1.0, "DD-RSH-CAM": 1.0}, {"member": "Zn", "r²SCAN+rVV10": 2.0, "HSE06": 2.0}, {"member": "As", "note": "It was also given starting structures that our other runs suggested, which other members may have lacked. At a charge of +2, +1, 0 and −1 it has taken one P's site in r²SCAN+rVV10, so the atom without a site is the host's.", "r²SCAN+rVV10": 1.0, "HSE06": 1.0, "DD-RSH-CAM": 1.0}, {"member": "Mo", "r²SCAN+rVV10": 1.0}, {"member": "Ru", "r²SCAN+rVV10": 1.0, "HSE06": 1.0, "DD-RSH-CAM": 1.0}, {"member": "Pd", "r²SCAN+rVV10": 0.0, "HSE06": 0.0, "DD-RSH-CAM": 0.0}, {"member": "Ag", "r²SCAN+rVV10": 1.0, "HSE06": 1.0, "DD-RSH-CAM": 1.0}, {"member": "Ta", "note": "It was also given starting structures that our other runs suggested, which other members may have lacked. At a charge of +1 it has taken one In's site in r²SCAN+rVV10, so the atom without a site is the host's.", "HSE06": 2.0, "DD-RSH-CAM": 2.0}, {"member": "W", "note": "It was also given starting structures that our other runs suggested, which other members may have lacked. At a charge of +3, +1 and 0 it has taken one In's site in r²SCAN+rVV10, so the atom without a site is the host's.", "r²SCAN+rVV10": 1.0, "HSE06": 1.0}, {"member": "Pt", "r²SCAN+rVV10": 0.0, "HSE06": 0.0, "DD-RSH-CAM": 0.0}, {"member": "Au", "r²SCAN+rVV10": 1.0, "HSE06": 1.0, "DD-RSH-CAM": 1.0}], "agreement": {"all methods": {"on_each_member's_sign": {"agree": 21, "disagree": 0, "too_close_to_tell": 6}, "on_each_pair's_order": {"agree": 199, "disagree": 0, "too_close_to_tell": 136}}, "HSE06 against r²SCAN+rVV10": {"on_each_member's_sign": {"agree": 17, "disagree": 0, "too_close_to_tell": 6}, "on_each_pair's_order": {"agree": 157, "disagree": 0, "too_close_to_tell": 96}, "mean_difference": 0.0435, "mean_absolute_difference_as_percent_of_the_mean_size": 4.5, "mean_absolute_difference_in_changes_between_members_as_percent_of_their_mean_size": 9.5}, "DD-RSH-CAM against r²SCAN+rVV10": {"on_each_member's_sign": {"agree": 17, "disagree": 0, "too_close_to_tell": 5}, "on_each_pair's_order": {"agree": 138, "disagree": 0, "too_close_to_tell": 93}, "mean_difference": 0.0909, "mean_absolute_difference_as_percent_of_the_mean_size": 9.5, "mean_absolute_difference_in_changes_between_members_as_percent_of_their_mean_size": 20.5}}}, {"quantity": "the distance from the guest to its nearest atom at that charge, in Å", "methods_and_checks": ["It is VASP's, in the first supercell, after a search in PBEsol, and wasn't checked against measurement. Each functional relaxes from the last one's structure, and stops once it's predicted to gain under 8 meV more (16 in r²SCAN, after its first step), so distances may be a few hundredths of an Å off its own minimum, or still the last one's."], "members": [{"member": "H", "r²SCAN+rVV10": 1.39}, {"member": "Li", "r²SCAN+rVV10": 2.51}, {"member": "B", "r²SCAN+rVV10": 1.73}, {"member": "N", "r²SCAN+rVV10": 1.62}, {"member": "O", "r²SCAN+rVV10": 1.6}, {"member": "F", "r²SCAN+rVV10": 2.39}, {"member": "Na", "r²SCAN+rVV10": 2.59}, {"member": "Al", "r²SCAN+rVV10": 2.43}, {"member": "Si", "note": "At a charge of 0 it has taken one P's site in r²SCAN+rVV10, so the atom without a site is the host's.", "r²SCAN+rVV10": 2.41}, {"member": "Cl", "r²SCAN+rVV10": 2.19}, {"member": "Ar", "r²SCAN+rVV10": 2.73}, {"member": "K", "r²SCAN+rVV10": 2.82}, {"member": "Ti", "r²SCAN+rVV10": 2.46}, {"member": "Cr", "r²SCAN+rVV10": 2.53}, {"member": "Mn", "r²SCAN+rVV10": 2.5}, {"member": "Fe", "r²SCAN+rVV10": 2.42}, {"member": "Co", "r²SCAN+rVV10": 2.3}, {"member": "Ni", "r²SCAN+rVV10": 2.3}, {"member": "Cu", "r²SCAN+rVV10": 2.36}, {"member": "Zn", "r²SCAN+rVV10": 2.48}, {"member": "As", "note": "It was also given starting structures that our other runs suggested, which other members may have lacked. At a charge of +2, +1, 0 and −1 it has taken one P's site in r²SCAN+rVV10, so the atom without a site is the host's.", "r²SCAN+rVV10": 2.49}, {"member": "Mo", "r²SCAN+rVV10": 2.57}, {"member": "Ru", "r²SCAN+rVV10": 2.33}, {"member": "Pd", "r²SCAN+rVV10": 2.45}, {"member": "Ag", "r²SCAN+rVV10": 2.57}, {"member": "W", "note": "It was also given starting structures that our other runs suggested, which other members may have lacked. At a charge of +3, +1 and 0 it has taken one In's site in r²SCAN+rVV10, so the atom without a site is the host's.", "r²SCAN+rVV10": 2.39}, {"member": "Pt", "r²SCAN+rVV10": 2.44}, {"member": "Au", "r²SCAN+rVV10": 2.49}]}]}